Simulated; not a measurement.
{"formula": "SrSnBi2", "space_group": "P4/mmm", "property": "relaxed structure and formation energy", "method": {"name": "r²SCAN+rVV10", "program": "our DFT code"}, "notes": ["A learned potential took the relaxation's first steps, and DFT finished it. No distortion of lower symmetry was looked for, except any that an order of spins or orbitals brings, so the crystal may be unstable against one.", "The values with spin–orbit coupling rest on a further run, with no atom moved. All the others leave it out. In our tests on six compounds, our DFT code and VASP differed by 0.01 eV per atom on average in the coupling's effect on the formation energy.", "The hull is built from a list of measured and predicted phases of these elements, in the same method. Most of those were relaxed by a learned potential and then loosely by DFT, which in a few left the potential's cell as it was.", "Without spin–orbit coupling, which lowers free atoms of Tl, Pb, Bi and Po, the cohesive energy is too high.", "The states at the Fermi level are averaged over about 0.1 eV.", "The formation energy is relative to fcc Sr (ferromagnetic in r²SCAN+rVV10, unlike the real metal; the moments lower that metal by about 8 meV per Sr atom), grey Sn and rhombohedral Bi.", "Our list of phases has no other structure of this formula, so none was compared."], "values": {"formation_energy_eV_per_atom": -0.464, "energy_above_hull_meV_per_atom": 80, "cohesive_energy_eV_per_atom": 3.09, "band_gap_eV": 0.0, "states_at_fermi_level_per_eV_per_atom": 0.55, "unenhanced_sommerfeld_coefficient_mJ_per_K2_per_mol_of_atoms": 1.3, "density_g_per_cm3": 8.48, "volume_Å3_per_atom": 30.57, "magnetic_order": "none", "formation_energy_with_spin_orbit_eV_per_atom": -0.483, "band_gap_with_spin_orbit_eV": 0.0, "states_at_fermi_level_with_spin_orbit_per_eV_per_atom": 0.53, "dimensions_of_bonding": 3, "is_polar": false, "nearest_neighbours_Å": {"Sn–Bi": 3.47, "Sr–Bi": 3.47}, "neighbours": {"Sr": "8 Bi at 3.47 Å and 4 Sn at 3.60 Å [cuboctahedron]", "Sn": "8 Bi at 3.47 Å and 4 Sr at 3.60 Å", "Bi": "4 Sr at 3.47 Å, 4 Sn at 3.47 Å and 4 Bi at 3.60 Å [cuboctahedron]"}, "lowest_mixture_of_other_formulas": [{"formula": "SrBi2", "space_group": "P2_1/m", "share_of_atoms": 0.75, "formation_energy_eV_per_atom": -0.726, "structure_is_by_analogy": true}, {"formula": "Sn", "share_of_atoms": 0.25}], "energy_above_that_mixture_meV_per_atom": 80}, "structure": {"cell": {"a": 5.094, "c": 4.713}, "sites": [["Sr", "1a", 0, 0, 0], ["Sn", "1c", 0.5, 0.5, 0], ["Bi", "2e", 0, 0.5, 0.5]], "relaxed_in": "r²SCAN+rVV10", "before_relaxation": {"source": "a calculated one from the Alexandria database", "space_group": "P4/mmm", "cell": {"a": 5.038, "c": 4.995}, "sites": [["Sr", "1a", 0, 0, 0], ["Sn", "1c", 0.5, 0.5, 0], ["Bi", "2e", 0, 0.5, 0.5]]}}, "notes_on_the_results": {"notes": ["The relaxed crystal is itself among the listed phases, one from Alexandria.", "No lower state came from starting with parallel or opposed spins."], "on_the_method": {"known_error": "On compounds with a large volume per atom in our tests, it missed measured formation enthalpies by 0.06 eV per atom and volumes by 1.7% on average. Its competing phases and elements may have used any of our builds. Put on one zero, their energies agreed within 0.13 meV per atom in nine of ten, but about one magnetic run in fifty ended in another state."}}, "run_times": {"relaxation_and_ground_state": ["The learned potential PET-MAD, first guess at the structure, which DFT may not use (4 atoms): 13 s on 4 vCPUs (AMD EPYC).", "Our DFT code, r²SCAN+rVV10 single point, 9 runs: from 6 s (4 atoms, 256 k-points, light settings) to 19 s (8 atoms, 128 k-points, spin-polarised, light settings) on 4 vCPUs (Intel Xeon), summing to 96 s.", "Our DFT code, r²SCAN+rVV10 relaxation (4 atoms, 288 k-points, 5 steps): 12 s on 4 vCPUs (Intel Xeon).", "Our DFT code, r²SCAN+rVV10 relaxation (4 atoms, 1,694 k-points, 5 steps): 11 s on 16 vCPUs (AMD EPYC).", "Our DFT code, r²SCAN+rVV10 single point with band energies (4 atoms, 360 k-points, bands at 183 k-points): 11 s on 4 vCPUs (Intel Xeon).", "Our DFT code, r²SCAN+rVV10 single point with density of states (4 atoms, 1,452 k-points): 35 s on 4 vCPUs (Intel Xeon).", "Our DFT code, r²SCAN+rVV10+SOC single point with density of states (4 atoms, 1,452 k-points): 16 s on 16 vCPUs (AMD EPYC).", "Together these used 18 vCPU-minutes."]}}